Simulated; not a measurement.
{"formula": "NaCdPS4", "space_group": "I-4", "property": "refractive index and optical absorption", "method": {"name": "r²SCAN+rVV10 by independent particles, moved to HSE06's gap, without excitons, local fields, phonons or spin–orbit coupling", "program": "dft", "known_error": "In our tests on 54 crystals with direct gaps over 1.2 eV, it missed the refractive index measured below the gap by 3% on average, while Abbe numbers were about a quarter too high, and absorption near the edge was often only half the measured."}, "notes": ["Local fields, which are strong in a molecule or a molecular ion, would lower the index most along its bonds, and can halve the birefringence.", "Coordinates of k are in the reciprocal axes of the conventional cell.", "The remaining notes are on the crystal's structure and ground state.", "The gap in r²SCAN+rVV10 is typically 20 to 30% too narrow, by our tests."], "structure": {"cell": {"a": 6.395, "c": 8.912}, "sites": [["Na", "2a", 0, 0, 0], ["Cd", "2b", 0, 0, 0.5], ["P", "2c", 0, 0.5, 0.25], ["S", "8g", 0.1873, 0.2916, 0.3618]], "relaxed_in": "r²SCAN+rVV10", "starting_structure": "a calculated one from the Alexandria database"}, "values": {"refractive_index_at_long_wavelengths": 2.05, "electronic_permittivity": 4.21, "refractive_index_at_589_nm": 2.12, "refractive_index_at_589_nm_by_polarisation": {"across c": 2.16, "along c": 2.06}, "birefringence_at_long_wavelengths": 0.096, "birefringence_at_589_nm": 0.102, "abbe_number": 20, "onset_of_direct_absorption_at_1_per_μm_eV": 4.41, "onset_above_band_gap_eV": 0.4, "onset_of_direct_absorption_at_10_per_μm_eV": 4.82, "direct_absorption_at_589_nm_per_μm": 0, "efficiency_of_an_ideal_solar_cell_0.5_μm_thick_by_direct_absorption_percent": 0.0}, "ground_state": {"method": "r²SCAN+rVV10", "program": "dft", "energy_above_hull_meV_per_atom": 44, "magnetic_order": "none"}, "notes_on_the_results": {"notes": ["Every transition is moved up by 0.83 eV, which makes the least direct gap 4.36 eV, as in HSE06. The band gap in HSE06 is 4.01 eV, and without phonons nothing is absorbed between the two.", "The transition across r²SCAN+rVV10's least direct gap, at a point near k = (0.14, 0, 1), is weak: its Kane energy 2|p|²/m is 0.04 eV, as a mean over polarisations (0.02 across c and 0.08 along c). The first transition at that point whose mean Kane energy is 1 eV or more lies 1.23 eV higher.", "The polarisations' onsets lie close together: their spread, from where one reaches 1 per μm to where all do, is 0.05 eV.", "Up to 11 eV, the mean ε₂, smoothed by 0.1 eV, has peaks of 7.7 at 5.8 eV, 7.1 at 8.7 eV and 6.8 at 9.2 eV.", "The onsets share the error of HSE06's gap. In our tests on crystals other than halides to which it gave 4 to 6 eV, HSE06 missed 14 measured band gaps by 0.4 eV on average, nearly always too narrow, and 28 edges of absorption by as much, either way."]}, "run_times": {"this_property": ["HSE06 single point with band energies (7 atoms, 3×3×3 k-mesh, bands at 6 k-points): 14 s on 16 vCPUs (Intel Xeon).", "r²SCAN+rVV10 single point with independent-particle optics (7 atoms, 108 k-points, 63 bands, k·p interpolation between the k-points): 27 s on 4 vCPUs (Intel Xeon).", "r²SCAN+rVV10 single point with independent-particle optics (7 atoms, 108 k-points, 1 k-point for the optics, 17 empty bands): 19 s on 4 vCPUs (Intel Xeon).", "Together these used 6.8 vCPU-minutes."]}}